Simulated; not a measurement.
{"formula": "TiCrPt6", "space_group": "P4/mmm", "property": "Bader charges", "method": {"name": "r²SCAN, with Bader's analysis of the density", "program": "our DFT code", "known_error": "In our tests on over 100 crystals, our DFT code's and VASP's mean charges of an element differed by 0.01 e in the median, and by about 0.3 e at most, in perchlorates, where our DFT code's match a calculation with all the electrons."}, "notes": ["A Bader charge is not an oxidation state: in a salt it's usually smaller, and in an alloy it also counts how the atoms share the space.", "Our own script averages the atoms' charges, and gives any maximum of the density on a bond between two like atoms of a non-metal or metalloid to those atoms.", "Electrons between the atoms, as in an electride, count as an atom's unless the density has a maximum there.", "The values leave out spin–orbit coupling.", "The remaining notes are on the crystal's structure and ground state.", "r²SCAN can give a metal moments that are too large, or that the real one lacks, and can choose the wrong order."], "caution": "The crystal's structure or ground state is in some doubt; see the notes after the results.", "structure": {"cell": {"a": 3.91, "c": 7.829}, "sites": [["Ti", "1a", 0, 0, 0], ["Cr", "1b", 0, 0, 0.5], ["Pt", "1c", 0.5, 0.5, 0], ["Pt", "1d", 0.5, 0.5, 0.5], ["Pt", "4i", 0, 0.5, 0.2461]], "relaxed_in": "r²SCAN", "starting_structure": "a calculated one from the Alexandria database"}, "values": {"mean_charges_e": {"Ti": 1.7, "Cr": 1.15, "Pt": -0.47}, "mean_basin_volumes_Å3": {"Ti": 8.6, "Cr": 9.7, "Pt": 16.9}}, "ground_state": {"method": "r²SCAN", "program": "our DFT code", "energy_above_hull_meV_per_atom": 0, "magnetic_order": "ferromagnetic", "kind_of_order_is_decided_in_this_method": false}, "notes_on_the_results": {"notes": ["The remaining notes are on the crystal's structure and ground state.", "The magnetic order is undecided, since the lowest states are too close to rank with confidence."]}, "run_times": {"this_property": ["Our DFT code, r²SCAN single point with Bader charges (8 atoms, 784 k-points, spin-polarised): 82 s on 4 vCPUs (AMD EPYC)."]}}